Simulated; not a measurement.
{"formula": "C7H8N2S", "space_group": "P2_1/c", "property": "Bader charges", "method": {"name": "r²SCAN+rVV10, with Bader's analysis of the density", "program": "our DFT code", "known_error": "In our tests on over 100 crystals, our DFT code's and VASP's mean charges of an element differed by 0.01 e in the median, and by about 0.3 e at most, in perchlorates, where our DFT code's match a calculation with all the electrons."}, "notes": ["Sites are numbered by element in the order of the structure's list, and are given only where an element's atoms differ by 0.05 e or more.", "A Bader charge is not an oxidation state: in a salt it's usually smaller, and in an alloy it also counts how the atoms share the space.", "Our own script averages the atoms' charges, and gives any maximum of the density on a bond between two like atoms of a non-metal or metalloid to those atoms.", "The remaining notes are on the crystal's structure and ground state.", "In a crystal of molecules, the gap in r²SCAN+rVV10 was typically 35 to 45% narrower than by G₀W₀ in our tests."], "values": {"mean_charges_e": {"C": 0.19, "H": 0.11, "N": -1.26, "S": 0.29}, "charges_of_unlike_sites_e": {"C1": 0.0, "C2": -0.02, "C3": -0.29, "C4": -0.23, "C5": 0.34, "C6": 1.2, "C7": 0.33, "H1": 0.1, "H2": 0.08, "H3": 0.03, "H4": 0.12, "H5": 0.03, "H6": 0.02, "H7": 0.01, "H8": 0.5}, "mean_basin_volumes_Å3": {"C": 9.8, "H": 5.8, "N": 14.9, "S": 23.8}}, "structure": {"cell": {"a": 6.02, "b": 11.398, "c": 9.87, "beta": 90.68}, "sites": [["C", "4e", 0.0963, 0.0531, 0.316], ["C", "4e", 0.0873, 0.6253, 0.1541], ["C", "4e", 0.151, 0.0566, 0.1815], ["C", "4e", 0.1714, 0.6819, 0.2667], ["C", "4e", 0.3404, 0.1352, 0.7942], ["C", "4e", 0.3575, 0.7378, 0.7762], ["C", "4e", 0.3869, 0.1157, 0.6423], ["H", "4e", 0.1592, 0.636, 0.0546], ["H", "4e", 0.1843, -0.0007, 0.3892], ["H", "4e", 0.1927, 0.1893, 0.8098], ["H", "4e", 0.2802, 0.0083, 0.1311], ["H", "4e", 0.2402, 0.1315, 0.579], ["H", "4e", 0.3196, 0.0528, 0.8494], ["H", "4e", 0.4417, 0.0255, 0.6228], ["H", "4e", 0.4438, 0.7371, 0.5696], ["N", "4e", 0.4341, 0.698, 0.8914], ["N", "4e", 0.4582, 0.6973, 0.6629], ["S", "4e", 0.0221, 0.6466, 0.409]], "relaxed_in": "r²SCAN+rVV10", "starting_structure": "a measured one from the Crystallography Open Database"}, "ground_state": {"method": "r²SCAN+rVV10", "program": "our DFT code", "energy_above_hull_meV_per_atom": 216, "magnetic_order": "none"}, "run_times": {"this_property": ["Our DFT code, r²SCAN+rVV10 single point with Bader charges (72 atoms, 60 k-points): 62 s on 16 vCPUs (Intel Xeon)."]}}